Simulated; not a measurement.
{"formula": "Tl2SnI4", "space_group": "Cmmm", "property": "band gap", "method": {"name": "HSE06, without phonons or spin–orbit coupling, but for the values that name the coupling", "program": "dft", "known_error": "In our tests on ten halides of Tl or Pb, HSE06 without spin–orbit coupling missed the measured gap by 0.3 eV on average, either way."}, "notes": ["The change that spin–orbit coupling makes to the gap is from HSE06 made self-consistent with it.", "If this is a halide perovskite, its gap with the coupling is far too narrow: in our tests by 0.5 eV with germanium, and in static cubic cells by 1.1 to 2.1 with tin and 1.5 with lead.", "Coordinates of k are in the reciprocal axes of the conventional cell."], "structure": {"cell": {"a": 10.121, "b": 13.722, "c": 4.631}, "sites": [["Tl", "4e", 0.25, 0.25, 0], ["Sn", "2c", 0.5, 0, 0.5], ["I", "4g", 0.2791, 0, 0], ["I", "4j", 0, 0.2661, 0.5]], "relaxed_in": "r²SCAN+rVV10", "starting_structure": "a calculated one from the Alexandria database"}, "values": {"band_gap_eV": 2.42, "gap_type": "indirect, but nearly direct", "valence_top_at": "Γ", "conduction_bottom_at": "zone-boundary point k = (0, 1, 0.5)", "least_direct_gap_eV": 2.45, "least_direct_gap_at": "Γ", "band_gap_with_spin_orbit_eV": 2.05, "gap_type_with_spin_orbit": "indirect", "least_direct_gap_with_spin_orbit_eV": 2.22}, "ground_state": {"method": "r²SCAN+rVV10", "program": "dft", "energy_above_hull_meV_per_atom": 50, "band_gap_eV": 2.11, "band_gap_with_spin_orbit_eV": 1.74, "magnetic_order": "none"}, "run_times": {"this_property": ["HSE06 single point with band energies, 2 runs (7 atoms): 11 s (12 k-points, bands at 1 k-point) and 18 s (45 k-points, bands at 5 k-points) on 16 vCPUs (AMD EPYC).", "HSE06+SOC single point with band energies (7 atoms, 12 k-points, bands at 1 k-point): 45 s on 16 vCPUs (AMD EPYC).", "Together these used 20 vCPU-minutes."]}}